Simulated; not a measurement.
{"formula": "SiC", "space_group": "F-43m", "property": "point defect", "of": {"defect": "Zn on Si's site"}, "method": {"name": "r²SCAN supercell at one k-point, searched from several starting structures in PBEsol, corrected for its size, and set against HSE06's band edges, with the energies of the states that are stable or nearly so from a larger supercell of 144 atoms", "program": "VASP 6.6.1, with our DFT code for the band edges and the permittivity, and pydefect 0.10.1 for the correction", "known_error": "This sort of defect wasn't checked systematically, but donors' levels deeper than 0.1 eV were 0.4 eV from measured ones on average, and anion vacancies' 0.6 eV; formation energies were 0.5 eV off for Schottky and Frenkel pairs, nearly all in halides, and a like calculation of neutral oxygen vacancies was 0.8 eV off; those tests had no larger supercell."}, "notes": ["Each charge's spin was chosen at a k-point that splits degenerate levels, and in PBEsol unless another came close there, so a higher one may be the true one. Only the nearest neighbours are listed, so longer bonds may be left out.", "The remaining notes are on the crystal's structure and ground state.", "The gap in r²SCAN is typically 20 to 30% too narrow, by our tests."], "caution": "Some of these results are doubtful; see the notes after them.", "structure": {"cell": {"a": 4.356}, "sites": [["Si", "4a", 0, 0, 0], ["C", "4c", 0.25, 0.25, 0.25]], "relaxed_in": "r²SCAN", "starting_structure": "a measured one from the Crystallography Open Database"}, "values": {"host_band_gap_eV": 2.23, "stable_charges": [0, -1, -2], "further_charges_may_be_stable": true, "transition_levels": [{"charges": "0/-1", "above_valence_band_eV": null, "below_conduction_band_eV": null}, {"charges": "-1/-2", "above_valence_band_eV": 1.57, "below_conduction_band_eV": 0.66}], "formation_energy_with_fermi_level_at_valence_band_top_eV": {"0": null, "-1": 5.12, "-2": 6.68}, "formation_energy_with_fermi_level_in_mid_gap_eV": 4.0, "growth_for_these_energies": {"favours_the_defect": "most", "chemical_potentials_from_elements_at_0_K_eV": {"Zn": 0.0, "Si": -0.6}, "in_equilibrium_with": ["elemental C", "elemental Zn"]}, "unpaired_electrons": {"0": 2, "-1": 1, "-2": 0}}, "ground_state": {"method": "r²SCAN", "program": "our DFT code", "energy_above_hull_meV_per_atom": 0, "magnetic_order": "none"}, "notes_on_the_results": {"notes": ["Charges from +2 to −2 were calculated, in a supercell of 72 atoms whose images lie 9.7 Å apart. There, at one mean-value k-point, away from Γ, VASP relaxed 16 defect structures with PBEsol, and then, with r²SCAN, the best at each charge that the defect held. A relaxation stops, often at its first step in the second functional, once it is predicted to gain under 4 meV more in the first or 8 meV in the second, and that gain is counted. One that runs out of steps may have up to 50 meV left. The size correction (after Kumagai and Oba) uses a static permittivity of 9.8.", "Aligned by the mean electrostatic potential, HSE06's valence-band top lies 0.50 eV below r²SCAN's, and its conduction-band bottom 0.01 eV above r²SCAN's, whose gap is 1.72 eV with the supercell's settings. Unless it is said below, a deep level stays put while those edges move, so its depth changes by that edge's shift.", "With r²SCAN, VASP also relaxed the states that are stable or nearly so in a larger supercell, of 144 atoms whose images lie 12.7 Å apart, and corrected them likewise. That changed their energies by +0.01 eV at 0, 0.00 eV at −1, +0.02 eV at −1 with the hole trapped and −0.06 eV at −2. The results include those changes, while the structures, the relaxation that follows a capture and any other state's energy are the first cell's. Counting from the valence-band top, the first cell alone gave (0/−1) at 1.06 eV; (−1/−2) at 1.63 eV. Not all of that is settled.", "It isn't clear whether one of its orbitals shifts with a band edge from r²SCAN to HSE06, which leaves its donor level and its acceptor level unsettled.", "At a charge of −2, it has 4 C at 2.03 Å, where Si had 4 C at 1.89 Å. At a charge of −1, with one unpaired electron and 52% of the atoms' spin on two C and one Zn, it has 4 C at 2.00 to 2.06 Å, where Si had 4 C at 1.89 Å. At a charge of 0, with two unpaired electrons and 57% of the atoms' spin on three C and one Zn, it has 4 C at 1.99 to 2.09 Å, where Si had 4 C at 1.89 Å.", "At a charge of 0 the defect can capture an electron from the conduction-band bottom, which frees 1.18 eV. Its luminescence isn't settled, since its level (0/−1) turns on whether one of its orbitals moves with a band edge, which is in doubt, so these numbers are only for information. The atoms then move, by 0.6 amu^½ Å in mass-weighted distance, and give 0.23 eV to phonons, so the emission peaks at 0.95 eV. Of that relaxation, 0.10 eV is the correction for the cell's size, mostly for the ions' polarisation beyond it. The motion and its forces are only those within the cell. By the forces that set off that motion, the phonons' mean energy is 78 meV, and so the Huang–Rhys factor is 3.0. That makes the band 0.32 eV wide at half its height in the cold, and 0.33 eV at 300 K. The two states' parabolas cross 0.98 eV up, which is the classical barrier to capture without light. Any error in HSE06's gap passes into these energies.", "These numbers aren't settled, and are only for information. With the Fermi level at the valence-band top, the formation energy came out at 5.83 eV at a charge of +2, 5.05 eV at +1 and 4.07 eV at 0. Counted from the valence-band top, the runs put the level (0/−1) at 1.05 eV.", "The functionals r²SCAN, HSE06 and DD-RSH-CAM agree that this defect can turn negative (an acceptor level), but not on whether it can also turn positive (a donor level): in r²SCAN it is stable at a charge of 0, −1 and −2; in HSE06 and DD-RSH-CAM at +1, 0, −1 and −2. A level counts here however deep it is, and needn't dope the crystal. Further charges may be stable in r²SCAN. Of the levels that can be compared, (−1/−2) differs most: r²SCAN, HSE06 and DD-RSH-CAM put it 70%, 62% and 64% of the way up their gaps, and differ by 8% of the gap. Levels that aren't settled in r²SCAN are left out of this comparison, and the functionals may differ more on those. These results aren't independent: each hybrid starts from r²SCAN's structures and spins and tries no other charge, and r²SCAN takes HSE06's band edges.", "Across a series of dopants on Si's site in this crystal, r²SCAN, HSE06 and DD-RSH-CAM mostly agree on the trend of the levels that all three give as values. Among 16 dopants, 63 pairs of those levels have the same charges and lie at least 5% of the gap apart in some functional, and all three put 58 of these pairs in the same order. That leaves out any level that one of them doesn't settle, on which they may agree less. On whether a dopant can turn positive, negative, both or neither anywhere in the gap, they agree for 14 of the 20 whose stable charges all three give."]}, "run_times": {"this_property": ["Our DFT code, r²SCAN single point (2 atoms, 432 k-points): 3 s on 4 vCPUs (AMD EPYC).", "Our DFT code, HSE06 single point with band energies (2 atoms, 432 k-points, bands at 1 k-point): 4 s on 16 vCPUs (AMD EPYC).", "Our DFT code, r²SCAN single point with band energies (2 atoms, 10×10×10 k-mesh, bands at 4 k-points): 3 s on 4 vCPUs (AMD EPYC).", "Our DFT code, r²SCAN DFPT Γ-point phonons, permittivity and Born charges with their ground state (2 atoms, 432 k-points, further k-points of its own for the field's response): 5 s on 4 vCPUs (AMD EPYC).", "pydefect, finite-size charge corrections, 26 runs: 1 to 3 s each on 4 vCPUs, summing to 58 s.", "Its runs, timed or not, include those on the perfect crystal, and any on an element, but not those behind its hull of competing phases."]}}